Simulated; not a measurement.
{"formula": "Cs3GeF7", "space_group": "P4/mbm", "property": "electronic permittivity and Born charges", "method": {"name": "HSE06 perturbation theory, with the ions held, on the structure from r²SCAN", "program": "dft", "known_error": "In our tests of HSE06 on 19 crystals without moments, the electronic permittivity was typically 2% from the measured one, and at worst 35% too low."}, "notes": ["The indices and the reflectance, at normal incidence, hold well below the gap and above the vibrations, and the polarisability is by Clausius and Mossotti's relation. A single permittivity is a mean over directions, and the single index and the reflectance follow from the mean electronic permittivity. The principal indices are listed lowest first, and the birefringence is their spread.", "Tensors have x along a and y in the plane of a and b, and a Born tensor is that of the atom at its site's listed position, with a row for each direction of the field. An element's sites are numbered in the structure's order.", "The structure's stability wasn't tested in HSE06.", "The remaining notes are on the crystal's structure and ground state.", "The gap of a halide in r²SCAN is typically 25 to 35% too narrow, by our tests."], "values": {"electronic_permittivity": 2.16, "refractive_index": 1.47, "principal_refractive_indices": [1.466, 1.466, 1.473], "birefringence": 0.007, "reflectance_below_the_gap": 0.036, "electronic_polarisability_Å3_per_formula_unit": 14.5, "electronic_permittivity_tensor": [[2.15, 0, 0], [0, 2.15, 0], [0, 0, 2.17]], "born_charges_e": [{"site": "Cs1", "mean": 1.32, "tensor": [[1.3, 0.01, 0], [-0.01, 1.3, 0], [0, 0, 1.35]]}, {"site": "Cs2", "mean": 1.34, "tensor": [[1.34, -0.02, 0], [-0.02, 1.34, 0], [0, 0, 1.36]]}, {"site": "Ge", "mean": 3.6, "tensor": [[3.51, 0.05, 0], [0.05, 3.51, 0], [0, 0, 3.79]]}, {"site": "F1", "mean": -1.29, "tensor": [[-1.31, 0.02, 0], [-0.02, -1.31, 0], [0, 0, -1.24]]}, {"site": "F2", "mean": -1.04, "tensor": [[-1.09, -0.22, 0], [-0.22, -1.09, 0], [0, 0, -0.93]]}, {"site": "F3", "mean": -1.06, "tensor": [[-1.0, -0.14, 0.23], [-0.14, -1.0, 0.23], [0.24, 0.24, -1.19]]}]}, "structure": {"cell": {"a": 8.349, "c": 6.26}, "sites": [["Cs", "2a", 0, 0, 0], ["Cs", "4h", 0.1924, 0.6924, 0.5], ["Ge", "2d", 0, 0.5, 0], ["F", "2b", 0, 0, 0.5], ["F", "4g", 0.1527, 0.6527, 0], ["F", "8k", 0.3924, 0.8924, 0.2054]], "relaxed_in": "r²SCAN", "starting_structure": "a measured one from the Crystallography Open Database"}, "ground_state": {"method": "r²SCAN", "program": "dft", "energy_above_hull_meV_per_atom": 0, "magnetic_order": "none"}, "run_times": {"this_property": ["HSE06 single point (22 atoms, 8 k-points): 14 s on 16 vCPUs (AMD EPYC).", "HSE06 DFPT permittivity and Born charges with their ground state (22 atoms, 8 k-points, further k-points of its own for the field's response): 61 s on 16 vCPUs (AMD EPYC).", "Together these used 20 vCPU-minutes."]}}